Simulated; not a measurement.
{"formula": "K5PPo", "space_group": "P4/mmm", "property": "refractive index and optical absorption", "method": {"name": "r²SCAN with spin–orbit coupling, by independent particles, with the shift that would give HSE06's gap without the coupling, and without excitons, local fields or phonons", "program": "dft", "known_error": "In our tests it missed 15 measured gaps of compounds of Tl, Pb or Bi by 0.4 eV on average, mostly too low, and eight refractive indices were 4% too high."}, "notes": ["Each transition is smeared by 0.1 eV, which limits how well an onset is placed.", "The remaining notes are on the crystal's structure and ground state.", "Nearly all the compounds of Po from which the hull is built are copies of like elements' compounds, so a missing competing phase is likelier than usual.", "Without spin–orbit coupling, the gap in r²SCAN+rVV10 of a compound of Pb, Bi or Po can be far wider than the real one, as it is in PbTe and Bi₂Te₃."], "caution": "Some of these results are doubtful; see the notes after them.", "values": {"refractive_index_at_long_wavelengths": 2.32, "electronic_permittivity": 5.39, "refractive_index_at_589_nm": 2.65, "refractive_index_at_589_nm_by_polarisation": {"across c": 2.62, "along c": 2.72}, "birefringence_at_long_wavelengths": 0.033, "birefringence_at_589_nm": 0.106, "abbe_number": null, "onset_of_direct_absorption_at_1_per_μm_eV": 0.98, "onset_above_band_gap_eV": 0.19, "onset_of_direct_absorption_at_10_per_μm_eV": 2.2, "direct_absorption_at_589_nm_per_μm": 8.8, "efficiency_of_an_ideal_solar_cell_0.5_μm_thick_by_direct_absorption_percent": 21.8}, "structure": {"cell": {"a": 5.548, "c": 8.527}, "sites": [["K", "1a", 0, 0, 0], ["K", "4i", 0, 0.5, 0.3014], ["P", "1b", 0, 0, 0.5], ["Po", "1c", 0.5, 0.5, 0]], "relaxed_in": "r²SCAN+rVV10", "starting_structure": "a guess, made by putting other elements into another crystal's structure, with its cell estimated from like compounds, by learned potentials and a fit to DFT's volumes"}, "ground_state": {"method": "r²SCAN+rVV10", "program": "dft", "energy_above_hull_meV_per_atom": 0, "magnetic_order": "none"}, "notes_on_the_results": {"notes": ["Every transition is moved up by 0.19 eV, which without the coupling would make the least direct gap 0.86 eV, as in HSE06. The coupling leaves r²SCAN's least direct gap as it is. It widens r²SCAN's band gap by 0.01 eV, and the same change turns the 0.79 eV in HSE06 into 0.79 eV.", "Some polarisation reaches 1 per μm at 0.92 eV, and at 1.38 eV all of them do, a spread of 0.46 eV. By axis, it is first reached at 0.92 eV across c and 1.38 eV along c.", "Up to 8 eV, the mean ε₂, smoothed by 0.1 eV, has peaks of 5.7 at 2.8 eV, 6.2 at 3.9 eV and 4.3 at 5.3 eV.", "Light of 589 nm lies above the direct gap, so the index there is the real part of a complex one, which we haven't tested and which can change fast with the wavelength. The mean index rises by 0.2258 from 656 to 486 nm, for an Abbe number of 7.3, which doesn't count, since the crystal absorbs at or near those wavelengths.", "Sunlight (AM1.5G) offers 54.9 mA/cm² above the band gap of 0.79 eV, of which a film 500 nm thick on a mirror, with no reflection at its front, absorbs 46.8 by direct transitions. With only the radiative loss of a perfect absorber with that gap, a film's efficiency would be 21.8%.", "Without the coupling, by the same functional and shift, absorption would reach 1 per μm at 0.96 eV, which is 0.17 eV above its band gap of 0.79 eV; the spread between polarisations would be 0.51 eV; at 589 nm the absorption would be 8.0 per μm and the index 2.59; a film's efficiency would be 21.6%.", "The onsets share the error of HSE06's gap. In our tests on 27 semiconductors to which it gave under 1 eV, HSE06 missed the measured gap by 0.2 eV on average."]}, "run_times": {"this_property": ["r²SCAN single point, 2 runs (7 atoms): 7 s (36 k-points) and 11 s (150 k-points) on 4 vCPUs (Intel Xeon).", "r²SCAN single point with band energies, 3 runs (7 atoms, 96 k-points): from 13 s (bands at 6 k-points) to 23 s (bands at 79 k-points) on 4 vCPUs (Intel Xeon), summing to 51 s.", "HSE06 single point with band energies (7 atoms, 64 k-points, bands at 1 k-point): 20 s on 16 vCPUs (Intel Xeon).", "r²SCAN+SOC single point with band energies (7 atoms, 64 k-points, with a search for the band edges over many further k-points): 2.1 min on 16 vCPUs (Intel Xeon).", "r²SCAN+SOC ground state and band symmetries (7 atoms, 144 k-points): 49 s on 16 vCPUs (Intel Xeon).", "r²SCAN+SOC single point with independent-particle optics (7 atoms, 108 k-points, 6,912-point k-mesh for the optics, 90 empty bands): 19 min on 32 vCPUs (Intel Xeon).", "r²SCAN single point with independent-particle optics (7 atoms, 108 k-points, 6,912-point k-mesh for the optics, 45 empty bands): 4.2 min on 16 vCPUs (Intel Xeon).", "r²SCAN single point with independent-particle optics (7 atoms, 128 k-points, 45 empty bands, k·p interpolation between the k-points): 2.5 min on 4 vCPUs (Intel Xeon).", "Together these used 12 vCPU-hours."]}}